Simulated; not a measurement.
{"property": "capture of carriers at a defect's level", "host": "monoclinic HfO₂", "formula": "HfO2", "space_group": "P2_1/c", "defect": "a vacancy of O next to a vacancy of O", "symbol": "v_O–v_O", "level": "(+3/+2)", "lies_on": "site 2 of O's 2 kinds (3 Hf at a mean 2.08 Å in the crystal) and site 2 of O's 2 kinds (3 Hf at a mean 2.08 Å in the crystal)", "series": ["Capture at the levels of v_O–v_O in monoclinic HfO₂", "Capture at the (+3/+2) level of v_O in monoclinic HfO₂, alone and with a neighbouring defect"], "method": "Every value is calculated by DFT, and not measured, in our plane-wave PAW DFT code. Each is under its method's name: the screened hybrid HSE06; DD-r²SCAN, which is r²SCAN with a share of 1/ε∞ = 0.22 of unscreened exact exchange; the middle-range hybrid HISS; or plain r²SCAN, whose gap is too narrow. The cell has 144 sites, on r²SCAN's lattice, with one mean-value k-point and smooth cutoffs centred on 510 eV (HSE06 and HISS) and 540 eV (DD-r²SCAN and r²SCAN). Each charge's start came from a search of many sites, shapes and spins in r²SCAN and HSE06, on an earlier build. HSE06 relaxed those starts. To find two states that a downhill path joins, one charge's structure is then given the other charge and relaxed. Each method relaxed both states at those spins, and followed each along the line through the minima, with closed shells kept unpolarised. Lower electronic states were searched for at both minima's structures, and not at the other points. The points take a looser SCF tolerance than the default, which moved a test's energy by under 0.2 meV. Where the carrier leaves its orbital on the defect, the difference of the two curves is extended as a straight line. Levels have Kumagai and Oba's correction (Phys. Rev. B 89, 195205), and count from that method's own band edges. The ions beyond the cell are added, as a second vibration that a point charge displaces, to the relaxation energies, Huang–Rhys factors, light, barriers and cross-sections. Cross-sections follow Alkauskas, Yan and Van de Walle (Phys. Rev. B 90, 075202), on each method's anharmonic curves. All take HSE06's electron–phonon coupling with the bands within 26 meV of the edge, uncorrected for the cell's charge, and a point charge's Sommerfeld factor at HSE06's harmonic mean mass. That analysis is by our own code. There is no spin–orbit coupling, dispersion term, vibrational entropy or narrowing of the gap by vibrations.", "lab_check": {"result": "This kind missed most of the marks that were set before it was compared with measurements. Only its levels passed. The figures are HSE06's, mostly for Si, Ge and GaN, and no gate oxide or silicon nitride was checked.", "levels": "Passed in HSE06 and DD-r²SCAN, and missed in the other two. 55 of 57 were found, and missed by 0.13 eV on average (10% of the gap), and by up to 0.67. DD-r²SCAN's missed by 0.13, HISS's by 0.18 and r²SCAN's by 0.28. Differences within a host missed by 0.14 eV, which is 90% of their mean size, though those over 0.2 eV had the right sign in 93% of pairs. The only three in oxides (Ga₂O₃ and ZnO) were all about 0.4 eV too shallow (34 to 71% of their depth). HSE06's gaps of GaN and AlN are 8% too narrow, and the other hybrids' 5 to 16% too wide. Oxides' gaps may be further off.", "relaxation_energies": "Missed. 20 were too large by 0.17 eV on average (53% of the measured mean), as an offset and not a factor, and the other hybrids' were larger still. In GaN about 0.07 eV of that comes from how the measured ones are defined. Changes within a host were good to 28%, and those over 0.1 eV had the right sign in 96% of pairs. Ten phonon energies were 37% too low, largely as they leave out the ions beyond the cell.", "light": "Missed. All 16 energies were too low, by 0.45 eV on average (17%; DD-r²SCAN's missed by 12% and HISS's by 11%) and by up to 1.3 in ZnO, though changes over 0.2 eV within a host all had the right sign. Ten widths in GaN were within 11% on average, but their order was unreliable.", "cross_sections": "Missed badly. 30 of 44 got a value. The 16 that release under three times their relaxation energy were off by a median factor of 10, and by up to 10⁵. The other 14 were off by a median factor of about 6,000, and by up to 10¹⁰ or more, nearly all too low, as were all 7 at attractive centres.", "barriers": "Missed. The cross-sections' own had a value for only 11, which missed by 0.02 eV on average, or as much as their size. Of the 16 classical barriers on the curves, 8 were under 0.1 eV, and the rest were 0.12 to 2.3 eV. So a high barrier or a small cross-section here doesn't show that the real capture is slow."}, "known_error": "A random sample, of 69 levels of 25 defects, was repeated in HSE06 in a cell about twice as large, at one k-point. In gaps over 2 eV the levels moved by 0.3% of the gap on average, the relaxation energies by 1.5% of their mean and the barriers by 5% of theirs. In narrower gaps those were 1.3%, 7% and 27%, the last mostly in a few cases. Cross-sections typically moved under twofold, but at worst by over 10⁵ (in Ge). By the later, fuller set of those repeats, about one in nine distances between the minima, and one in seven Huang–Rhys factors, moved by 10% or more. Searching 26 crossings in all coordinates changed their barriers by about 20% of their mean, and lowered 5 by over 0.1 eV. In a small cell, VASP's HSE06 repeated 172 sums of the two relaxation energies to 0.3% of their mean in the wider gaps, and to 0.5% in the narrower. In one more it ended in another electronic state, and was 55% higher. A barrier that rests on an extended curve is rough. Searching 61 defects again, with three times the random moves, found a lower state at 7 of their 183 stable charges (4%).", "definitions": "Q is the mass-weighted distance along the straight line from the higher charge's minimum (x = 0) to the lower's (x = 1). A charge's relaxation energy is its energy at the other's structure above its own minimum. Its phonon energy is from the cell's curvature along Q about that minimum, and its Huang–Rhys factor counts the phonons in its relaxation. A barrier on the curves is the least classical energy at which the two states meet, with the carrier at its band's edge. Tunnelling or a crossing off the line can make a real activation energy far lower, and a repulsive centre's field adds to it. Marcus's is (released − λ)²/4λ, for the mean relaxation energy λ, where the two are within twofold. A capture is inverted if it releases more than the final charge's relaxation energy. Light's energies are vertical ones, between the level and that band's edge. They're given where they lie in the gap and both charges keep the carrier on the defect, and don't show that it glows. A width is at half height, for a Gaussian. It takes one vibration along the line for all those in the cell, and so is narrower than they would give wherever soft and stiff ones both take part. A cross-section is for direct capture by many phonons alone, into one final structure, and is the coefficient over √(3kT/m), with the density-of-states mass. It leaves out capture through excited or hydrogen-like states, other vibrations, Auger capture and light, so a real one can be far larger. The carrier is taken to be in its band, though many oxides trap holes by themselves. A host's atom between the sites, with an empty site beside it, has sometimes just swung aside by about 1 Å, with its bonds whole. A small v is a vacancy.", "notes_with_values_in_HSE06_unless_they_name_another_method": ["In this host HSE06 traps a hole with no defect, about 0.11 eV from its band's edge. So a defect binds one only by as much as its level is deeper than that."], "band_gap_eV": {"HSE06": 5.72, "DD-r²SCAN": 6.58, "HISS": 6.58, "r²SCAN": 4.59}, "level_above_valence_band_eV": {"HSE06": 3.32, "DD-r²SCAN": 3.73, "HISS": 3.91, "r²SCAN": 2.53}, "distance_between_the_minima_u½Å": {"HSE06": 3.5, "DD-r²SCAN": 3.51, "HISS": 3.54, "r²SCAN": 3.47}, "longest_move_of_an_atom_Å": {"HSE06": 0.22, "DD-r²SCAN": 0.22, "HISS": 0.22, "r²SCAN": 0.21}, "part_of_each_relaxation_energy_from_ions_beyond_the_cell_eV": 0.28, "states": [{"charge": 3, "net_spin_μB": 1, "structure_in_HSE06": "A 3-fold site of O is empty. A 3-fold site of O is empty. The two empty sites are 2.79 Å apart.", "relaxation_energy_eV": {"HSE06": 0.88, "DD-r²SCAN": 0.92, "HISS": 0.95, "r²SCAN": 0.83}, "phonon_energy_meV": {"HSE06": 22, "DD-r²SCAN": 23, "HISS": 23, "r²SCAN": 21}, "Huang_Rhys_factor": {"HSE06": 31.0, "DD-r²SCAN": 31.0, "HISS": 32.0, "r²SCAN": 29.0}}, {"charge": 2, "net_spin_μB": 0, "structure_in_HSE06": "A 3-fold site of O is empty. A 3-fold site of O is empty. The two empty sites are 2.79 Å apart.", "relaxation_energy_eV": {"HSE06": 1.01, "DD-r²SCAN": 1.09, "HISS": 1.11, "r²SCAN": 0.97}, "phonon_energy_meV": {"HSE06": 23, "DD-r²SCAN": 24, "HISS": 25, "r²SCAN": 23}, "Huang_Rhys_factor": {"HSE06": 35.0, "DD-r²SCAN": 36.0, "HISS": 37.0, "r²SCAN": 33.0}}], "electron_capture": {"reaction": "v_O–v_O(+3) + e⁻ → v_O–v_O(+2)", "centre": "attractive", "energy_released_eV": {"HSE06": 2.4, "DD-r²SCAN": 2.85, "HISS": 2.67, "r²SCAN": 2.05}, "barrier_rests_on_an_extended_curve_in": "HSE06, DD-r²SCAN, HISS and r²SCAN", "Marcus's_barrier_eV": {"HSE06": 0.55, "DD-r²SCAN": 0.85, "HISS": 0.65, "r²SCAN": 0.36}, "emitted_light_eV": {"HSE06": 1.38, "DD-r²SCAN": 1.76, "HISS": 1.56, "r²SCAN": 1.08}, "its_width_at_0_K_eV": {"HSE06": 0.45, "DD-r²SCAN": 0.47, "HISS": 0.46, "r²SCAN": 0.45}, "absorbed_light_that_frees_the_carrier_eV": {"HSE06": 3.28, "DD-r²SCAN": 3.76, "HISS": 3.62, "r²SCAN": 2.88}, "doubts_on_the_cross_section": "An attractive centre often captures much faster through its hydrogen-like states.", "direct_multiphonon_cross_section_at_300_K_cm²": {"HSE06": 3.8e-19, "DD-r²SCAN": 1.4e-21, "HISS": 3.8e-20, "r²SCAN": 3.3e-17}, "its_range_among_the_hybrids_in_decades": 2.4, "in_HSE06": {"coupling_eV_per_u½Å": 0.0094, "coupling_taken_at": "v_O–v_O(+2)", "Sommerfeld_factor_at_300_K": 31.0, "coefficient_at_300_K_cm³_per_s": 3.5e-12, "cross_section_cm²": {"150 K": 7.2e-20, "450 K": 2.2e-18}, "its_activation_energy_near_300_K_eV": 0.1}}, "hole_capture": {"reaction": "v_O–v_O(+2) + h⁺ → v_O–v_O(+3)", "centre": "repulsive", "energy_released_eV": {"HSE06": 3.32, "DD-r²SCAN": 3.73, "HISS": 3.91, "r²SCAN": 2.53}, "barrier_on_the_curves_eV": {"DD-r²SCAN": "over 2.5", "HISS": "over 2.5"}, "Marcus's_barrier_eV": {"HSE06": 1.49, "DD-r²SCAN": 1.86, "HISS": 2.0, "r²SCAN": 0.74}, "emitted_light_eV": {"HSE06": 2.44, "DD-r²SCAN": 2.82, "HISS": 2.95, "r²SCAN": 1.7}, "its_width_at_0_K_eV": {"HSE06": 0.43, "DD-r²SCAN": 0.43, "HISS": 0.43, "r²SCAN": 0.42}, "absorbed_light_that_frees_the_carrier_eV": {"HSE06": 4.34, "DD-r²SCAN": 4.82, "HISS": 5.02, "r²SCAN": 3.51}, "doubts_on_the_cross_section": "In HSE06 the capture releases over three times its relaxation energy, where one vibration gives far too little, and other routes usually take over. The coupling along the line is very weak, as it is where symmetry forbids it, so other vibrations, or a band just past the edge, may carry the capture. A point charge overstates the repulsion of so heavy or weakly screened a carrier.", "direct_multiphonon_cross_section_at_300_K_cm²": {"HSE06": "under 1e-24", "DD-r²SCAN": "under 1e-24", "HISS": "under 1e-24", "r²SCAN": "under 1e-24"}, "in_HSE06": {"coupling_eV_per_u½Å": 0.0001, "coupling_taken_at": "v_O–v_O(+3)", "Sommerfeld_factor_at_300_K": 6.9e-06}}, "agreement_between_methods": {"the_level_lies": {"in the gap's upper half": "HSE06, DD-r²SCAN, HISS and r²SCAN"}, "the_lower_barrier_on_the_curves_is": {"the electron's": "HSE06, DD-r²SCAN, HISS and r²SCAN"}, "the_electron's_capture_is": {"inverted": "HSE06, DD-r²SCAN, HISS and r²SCAN"}, "the_hole's_capture_is": {"inverted": "HSE06, DD-r²SCAN, HISS and r²SCAN"}, "range_of_λ_among_the_hybrids_as_percent_of_its_mean": 9}, "atoms_in_HSE06": {"orbital_that_takes_the_carrier": "By Löwdin's projections at x = 0.5 and one k-point, which can make like atoms differ, it has 26% on Hf5 (mostly d), 23% on Hf2 (mostly d), 19% on Hf4 (mostly d) and 5% on Hf1 (mostly d), and 2% on the half of the atoms that is furthest from the defect.", "bonds_and_near_distances_that_change_most_Å_from_+3_to_+2": ["Hf4–Hf5 4.315 → 4.075", "Hf2–Hf4 3.797 → 3.581", "Hf2–Hf5 3.611 → 3.437", "Hf6–O1 2.394 → 2.245", "Hf8–O3 2.225 → 2.126", "O12–Hf4 2.029 → 2.119", "Hf5–O11 2.118 → 2.197", "Hf7–O1 2.368 → 2.302", "Hf2–O10 1.997 → 2.055"], "shortest_distances_between_a_vacancy's_neighbours_Å": ["Hf–Hf 3.47 → 3.46 (3.31 in the perfect crystal)", "Hf–Hf 3.61 → 3.44 (3.31 in the perfect crystal)", "Hf–Hf 3.58 → 3.59 (3.41 in the perfect crystal)", "Hf–Hf 3.80 → 3.58 (3.41 in the perfect crystal)", "Hf–Hf 4.18 → 4.12 (3.91 in the perfect crystal)", "Hf–Hf 4.32 → 4.08 (3.91 in the perfect crystal)"], "columns": "atom | place at x = 0, in Å from the defect's middle | move to x = 1, in Å | moments at x = 0 and 1, in μB | Bader charges likewise", "nearest_atoms": ["O1 | -2.16 0.00 0.50 | -0.20 -0.02 -0.06 | 0.02 -0.03 | -1.44 -1.46", "Hf1 | 2.04 -1.54 -1.01 | -0.02 0.01 0.01 | 0.25 0.22 | 2.52 2.49", "Hf2 | -1.04 1.27 -0.69 | 0.01 -0.06 0.08 | 0.26 0.02 | 2.47 2.20", "Hf3 | -0.55 -1.15 -3.29 | 0.00 0.00 0.01 | 0.16 0.15 | 2.68 2.67", "Hf4 | -1.50 -1.24 2.12 | 0.07 0.09 -0.07 | 0.03 -0.17 | 2.74 2.63", "Hf5 | 1.71 1.59 1.62 | -0.12 -0.06 -0.04 | 0.03 -0.22 | 2.72 2.56", "O2 | -1.93 0.05 -2.19 | 0.02 0.00 0.01 | 0.03 0.03 | -1.45 -1.45", "O3 | 0.74 1.99 -0.22 | 0.01 0.08 -0.08 | 0.03 -0.01 | -1.40 -1.41", "O4 | 1.18 -2.11 -2.84 | 0.00 0.00 0.00 | 0.02 0.02 | -1.38 -1.39", "O5 | -0.55 -0.25 3.69 | -0.02 -0.05 0.07 | 0.00 -0.02 | -1.38 -1.38", "O6 | 0.31 2.87 2.31 | -0.01 0.04 -0.01 | 0.00 -0.01 | -1.37 -1.37", "O7 | 0.62 0.41 -3.86 | 0.01 0.01 -0.01 | 0.01 0.01 | -1.37 -1.37", "O8 | 0.34 -2.07 2.23 | 0.00 -0.06 0.04 | 0.01 -0.01 | -1.37 -1.37", "O9 | 0.74 -2.94 -0.30 | 0.01 -0.03 0.00 | 0.02 0.01 | -1.36 -1.37", "Hf6 | -3.16 -1.54 -1.03 | 0.00 0.01 0.01 | 0.01 0.01 | 2.77 2.77", "Hf7 | -3.60 1.51 1.61 | -0.02 0.00 0.00 | 0.00 -0.01 | 2.77 2.77", "O10 | -1.66 2.60 -2.05 | 0.02 -0.02 0.03 | 0.00 -0.01 | -1.38 -1.39", "O11 | 2.69 2.59 3.21 | -0.04 -0.03 -0.01 | 0.00 0.00 | -1.40 -1.40", "O12 | -2.48 -2.63 3.24 | 0.03 0.02 -0.03 | 0.00 -0.01 | -1.39 -1.40", "Hf8 | 1.94 3.68 -1.04 | 0.00 -0.01 0.00 | 0.01 0.00 | 2.79 2.78"]}, "curves_in_HSE06": {"columns": "x | Q in u½Å | the cell's energy in eV above its own minimum, of v_O–v_O(+3) | of v_O–v_O(+2). Brackets mark a point that the curve leaves out, as one charge's electrons are changing their state there or before it, and a dash one that wasn't obtained.", "points": ["-1.77 | -6.20 | 2.608 | –", "-1.32 | -4.62 | 1.409 | –", "-0.88 | -3.10 | 0.613 | –", "-0.46 | -1.62 | 0.160 | (1.347)", "0.00 | 0.00 | 0.000 | 0.729", "0.25 | 0.88 | 0.043 | 0.429", "0.50 | 1.75 | 0.162 | 0.196", "0.75 | 2.63 | 0.347 | 0.050", "1.00 | 3.50 | 0.597 | 0.000", "1.42 | 4.98 | 1.195 | 0.144", "1.86 | 6.50 | 2.113 | 0.603", "2.30 | 8.06 | 3.429 | 1.409", "2.76 | 9.65 | 5.197 | 2.621"]}, "host_crystal": {"primitive_cell_Å": ["5.1136 0.0000 -0.0068", "0.0000 5.1816 0.0000", "-0.8647 0.0000 5.2237"], "supercell_matrix": [[-1, 2, -1], [1, 2, 1], [2, -1, -1]], "nearest_image_Å": 12.4, "means_over_directions_in_r²SCAN": {"optical_permittivity": 4.55, "static_permittivity": 17.6, "mean_longitudinal_optical_phonon_meV": 83}, "masses_of_one_band_and_valley_in_HSE06": {"electron": {"density_of_states": 1.6, "harmonic_mean": 1.3}, "hole": {"density_of_states": 3.1, "harmonic_mean": 2.7}}}, "notes_on_the_results": {"notes_with_values_in_HSE06_unless_they_name_another_method": ["In the search for starts this pair at +3 and +2 lay above its separated parts at every Fermi level, so there it isn't bound, and would last only while they can't move."]}, "run_times": ["HSE06 relaxation and search for lower electronic states in our DFT code, 3 runs (142 atoms): 29 to 121 s each on one H100.", "HSE06 in our DFT code: both charges' relaxations, the points of both curves, and the searches for lower electronic states (142 atoms): 267 s on one H100.", "HSE06 relaxation of the perfect supercell, and band edges in the primitive cell, in our DFT code (144 atoms): 19 s on one H200.", "HSE06 electron–phonon couplings with the band edges in our DFT code (142 atoms): 188 s on one H100.", "DD-r²SCAN in our DFT code: both charges' relaxations, the points of both curves, and the searches for lower electronic states (142 atoms): 307 s on one H100.", "DD-r²SCAN relaxation of the perfect supercell, and band edges in the primitive cell, in our DFT code (144 atoms): 17 s on one H200.", "HISS in our DFT code: both charges' relaxations, the points of both curves, and the searches for lower electronic states (142 atoms): 456 s on one H100.", "HISS relaxation of the perfect supercell, and band edges in the primitive cell, in our DFT code (144 atoms): 49 s on one H200.", "r²SCAN in our DFT code: both charges' relaxations, the points of both curves, and the searches for lower electronic states (142 atoms): 1,723 s on 32 vCPUs (Intel Xeon 6975P-C).", "r²SCAN relaxation of the perfect supercell, and band edges in the primitive cell, in our DFT code (144 atoms): 20 s on 32 vCPUs (AMD EPYC)."]}